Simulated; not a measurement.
{"formula": "Sr2MgBiSb", "space_group": "Cmc2_1", "property": "point defect", "of": {"defect": "interstitial H"}, "method": {"name": "r²SCAN+rVV10 supercell at one k-point, searched from several starting structures in PBEsol, corrected for its size, and set against HSE06's band edges", "program": "VASP 6.6.1, with our DFT code for the band edges and the permittivity, and pydefect 0.10.1 for the correction", "known_error": "Hydrogen's levels were 0.07 eV from measured ones on average in eight semiconductors; formation energies were 0.5 eV off for Schottky and Frenkel pairs, nearly all in halides, and a like calculation of neutral oxygen vacancies was 0.8 eV off."}, "notes": ["Charges from +1 to −1 were calculated, in a supercell of 50 atoms whose images lie 12.2 Å apart. There, at one mean-value k-point, away from Γ, VASP relaxed eleven defect structures with PBEsol, and then, with r²SCAN+rVV10, the best at each charge that the defect held. A relaxation stops, often at its first step in the second functional, once it is predicted to gain under 4 meV more in the first or 8 meV in the second, and that gain is counted. One that runs out of steps may have up to 50 meV left. The size correction (after Kumagai and Oba) uses a static permittivity of 14.9 to 15.8 by axis.", "H₂ is taken as no richer than at 1000 K and 1 bar, and all else is at 0 K.", "Only its likeliest places were calculated, so a lower one may have been missed. Only the nearest neighbours are listed, so longer bonds may be left out.", "The remaining notes are on the crystal's structure and ground state.", "Without spin–orbit coupling, the gap in r²SCAN+rVV10 of a compound of Pb, Bi or Po can be far wider than the real one, as it is in PbTe and Bi₂Te₃.", "With spin–orbit coupling a gap in r²SCAN+rVV10 is usually too narrow, so it needn't be nearer the real one than the gap without."], "values": {"host_band_gap_eV": 1.18, "stable_charges": [1, -1], "transition_levels": [{"charges": "+1/-1", "above_valence_band_eV": 0.32, "below_conduction_band_eV": 0.85}], "formation_energy_with_fermi_level_at_valence_band_top_eV": {"+1": 1.09, "-1": 1.74}, "formation_energy_with_fermi_level_in_mid_gap_eV": 1.15, "growth_for_these_energies": {"favours_the_defect": "most", "chemical_potentials_from_elements_at_0_K_eV": {"H": -0.71}, "in_equilibrium_with": ["H₂ gas at 1000 K and 1 bar"]}}, "structure": {"cell": {"a": 4.822, "b": 18.128, "c": 7.845}, "sites": [["Sr", "4a", 0, 0.0262, 0], ["Sr", "4a", 0, 0.1993, 0.3149], ["Mg", "4a", 0, 0.4051, 0.1557], ["Bi", "4a", 0, 0.173, 0.7501], ["Sb", "4a", 0, 0.4371, 0.7875]], "relaxed_in": "r²SCAN+rVV10", "starting_structure": "a calculated one from the Open Quantum Materials Database"}, "ground_state": {"method": "r²SCAN+rVV10", "program": "our DFT code", "energy_above_hull_meV_per_atom": 0, "magnetic_order": "none"}, "notes_on_the_results": {"notes": ["Aligned by the mean electrostatic potential, HSE06's valence-band top lies 0.15 eV below r²SCAN+rVV10's, and its conduction-band bottom 0.04 eV above r²SCAN+rVV10's, whose gap is 0.98 eV with the supercell's settings. These values leave out spin–orbit coupling, which narrows the ground state's gap by 0.34 eV. Unless it is said below, a deep level stays put while those edges move, so its depth changes by that edge's shift.", "The level (+1/−1) takes more than one electron at once (negative U), and there the charge 0 lies 0.30 eV higher by a hydrogen-like estimate.", "At a charge of +1, it has 1 Bi at 1.89 Å. At a charge of −1, it has 1 Mg at 2.02 Å and 3 Sr at 2.53 to 2.60 Å."]}, "run_times": {"this_property": ["Our DFT code, r²SCAN single point, 2 runs (10 atoms): 14 s (36 k-points) and 28 s (144 k-points) on 4 vCPUs (AMD EPYC).", "Our DFT code, r²SCAN single point with band energies, 2 runs (10 atoms, 36 k-points): 17 s (bands at 17 k-points) and 34 s (bands at 62 k-points) on 4 vCPUs (AMD EPYC).", "Our DFT code, HSE06 single point with band energies (10 atoms, 48 k-points, bands at 1 k-point): 2.0 min on 16 vCPUs (AMD EPYC).", "Our DFT code, r²SCAN single point with band energies (10 atoms, 48 k-points, bands at 4 k-points): 8 s on 4 vCPUs (AMD EPYC).", "Our DFT code, r²SCAN DFPT Γ-point phonons, permittivity and Born charges with their ground state (10 atoms, 80 k-points, 270-point k-mesh for the density and further k-points of its own for the field's response): 1.7 min on 16 vCPUs (AMD EPYC).", "pydefect, finite-size charge corrections, 14 runs: 2 to 3 s each on 4 vCPUs (Intel Xeon), summing to 29 s.", "Its runs, timed or not, include those on the perfect crystal, and any on an element, but not those behind its hull of competing phases."]}}